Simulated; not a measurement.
{"formula": "Te2O5", "space_group": "P2_1", "property": "a calculation that gave no result", "of": {"calculation": "a search for hops corrected by DFT", "settings": {"ion": "O", "by": "vacancy", "directions": 1}}, "method": {"name": "a search for hops corrected by DFT, for the crystal as relaxed in r²SCAN", "program": "UPET 0.3.1, and the DFT code"}, "notes": ["The remaining notes are on the crystal's structure and ground state.", "The gap in r²SCAN is typically 20 to 30% too narrow, by our tests."], "structure": {"cell": {"a": 5.411, "b": 4.73, "c": 8.029, "beta": 103.83}, "sites": [["Te", "2a", 0.1378, 0, 0.3785], ["Te", "2a", 0.2562, 0.3866, 0.0106], ["O", "2a", 0.0336, 0.6477, 0.0966], ["O", "2a", 0.1223, 0.3467, 0.4885], ["O", "2a", 0.1676, 0.5798, 0.7932], ["O", "2a", 0.333, 0.2078, 0.2238], ["O", "2a", 0.4692, 0.1464, 0.9085]], "relaxed_in": "r²SCAN", "starting_structure": "a measured one from the Crystallography Open Database"}, "ground_state": {"method": "r²SCAN", "program": "dft", "energy_above_hull_meV_per_atom": 0, "magnetic_order": "none"}, "notes_on_the_results": {"notes": ["No barrier is given for O by vacancies, since DFT didn't settle the saddle in 10 steps from the learned potential's structure. The search ran in the learned potential PET-MAD, in a supercell of 56 atoms that repeats every 9.5 Å, with the crystal's lattice held. The vacancy is made by removing O²⁻, against a uniform background charge. O has covalent bonds here, so a real vacancy may take a lower charge. As the potential relaxes it in this supercell, without DFT, the vacancy is lowest at O4. It is 1.35 eV higher at O3, 1.46 eV higher at O5, 1.60 eV higher at O1 and 1.64 eV higher at O2. In r²SCAN, O2 is the lowest, and O4 is 0.45 eV higher and O3 is 1.01 eV higher. As DFT relaxed O2, an atom moved 0.9 Å, so its energy may be another form's. Energies are counted from the vacancy's lowest form, and the potential's values, in the same supercell, are in brackets. Those come from structures that the potential relaxed and DFT didn't. The vacancy's hops calculated in r²SCAN are one from O2 to O2, of 2.74 Å, with its saddle at 0.99 eV (2.55); one from O2 to O4, of 2.72 Å, at 1.29 eV (1.89); one from O2 to O3, of 2.73 Å along ⟨111⟩, at 1.45 eV (1.99); one from O2 to O3, of 2.64 Å, at 1.80 eV (2.32); one from O2 to O4, of 3.70 Å, at 4.69 eV (2.75). DFT's steps broke off before they had settled the saddle at 4.69 eV, so that energy is only the last step's, and is no result. The potential's own energies, on structures that it relaxed and DFT didn't, give 2.32 eV in this supercell. Taken as they stand, DFT's give a path along b at 0.99 eV. That figure comes from a run that broke down, so it is no result. In the supercell the potential has 2.55 eV for the saddle that limits its own easiest path, and on the same structures, with no atom moved, a second potential, PET-OMat, has 2.64 eV."]}, "run_times": {"this_calculation": ["The learned potential PET-MAD, relaxations and nudged elastic bands for a vacancy's hops (55 atoms, at least 16 paths, minima and saddles relaxed again with 279 atoms): 19 min on 16 vCPUs (Intel Xeon).", "The learned potential PET-MAD, finite-difference Hessian to precondition DFT's steps, 8 runs (55 atoms): 34 to 38 s each on 4 vCPUs (AMD EPYC), summing to 4.9 min.", "r²SCAN single point, 75 runs (55 atoms, 1 k-point, charged cell): 9 to 16 s each on 4 vCPUs (AMD EPYC), summing to 15 min.", "Together these used 6.4 vCPU-hours."]}}